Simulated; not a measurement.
{"material": "amorphous Si₀.₉Al₀.₁O₁.₁₉N₀.₅₁ on 4H-SiC", "family": "amorphous insulators on GaN and silicon carbide", "design": {"channel": "4H-SiC", "host": "Si", "guest": "Al", "share": 0.1, "nitrogen": 0.3}, "what": "one cell of amorphous Si₀.₉Al₀.₁O₁.₁₉N₀.₅₁", "formula": "Al5N23O53Si40", "method": "Quenched from the melt with the learned potential PET-MAD, which also gave the vibrations, and relaxed with its cell in r²SCAN (our DFT code). The gap with vibrations is from one snapshot, so its difference from the gap at rest is noisy. A gap is at Γ. It passes over one filled level for every 20 anions, and up to as many empty ones that are spread over fewer than ten atoms. The optical permittivity is from r²SCAN in VASP.", "check_against_measurements": {"summary": "Barriers for holes were compared with 18 photoemission values from three groups, mostly of simple oxides on GaN. A change of insulator within one group's values was 0.63 eV off, against 1.03 eV for predicting no change, but among the metal oxides alone it was hardly better than predicting no change. Barriers for electrons failed the same check (1.6 eV off, no better than no change), and oxynitrides, the interface's own dipole and the other properties are unchecked.", "properties": {"barrier for holes": {"bar": "missed, with an error in a change of 0.63 eV, where 0.5 was allowed and predicting no change gives 1.03", "least_change_taken_as_resolved": "0.65 eV"}}, "failed": {"barrier for electrons": "an error in a change of 1.63 eV, against a bar of 0.50 and 1.60 for predicting no change"}}, "known_limit": "Against 12 measured cases on GaN and SiC, ten of this method's conduction edges were within about 0.8 eV, as often high as low. MgO's was about 3 eV too low, and that of an oxide of Al and Ti 1.5 eV too high. So a change in the barrier for electrons between insulators was no better than predicting none.", "caveats": ["By our own rule, a cell is partly crystallised if its cations' strongest Bragg peak is over half a perfect crystal's. Glassy ones have 0.15 to 0.4 of it, and some lie between.", "The hybrid's gaps of these glasses can miss those of real films by about 2 eV either way. Silica's is 9.9 eV against a measured 8.9 (Afanas'ev and Stesmans, 2000), and MgO's barriers on GaN are 2.3 eV for holes and 0.1 for electrons, against a measured 1.2 and 2.8 (Supardan and colleagues, 2019)."], "quench_ps": 13.8, "partly_crystallised": false, "density_g_cm3": 2.401, "optical_permittivity_zz": 2.592, "gap_ev": {"r2scan": 4.21, "hse06": 5.171, "dielectric_dependent_pbe0": 7.17, "dielectric_dependent_pbe0_with_vibrations": 7.013}, "cations": {"Al": {"anions_around": 4.2, "median_bond_angstrom": 1.842}, "Si": {"anions_around": 3.95, "median_bond_angstrom": 1.656}}, "largest_force_left_ev_angstrom": 0.042, "structure_from_learned_potential": {"lattice_angstrom": [[11.894, 0.0, 0.0], [0.0, 11.894, 0.0], [0.0, 0.0, 11.894]], "sites_fractional": [["Al", 0.5408, 0.221, 0.4752], ["Si", 0.5827, 0.9862, 0.895], ["N", 0.5889, 0.5188, 0.1277], ["Si", 0.5345, 0.2573, 0.7032], ["N", 0.9368, 0.2089, 0.4677], ["N", 0.0341, 0.7495, 0.8553], ["N", 0.8339, 0.5147, 0.1925], ["Si", 0.1762, 0.5057, 0.8579], ["Si", 0.0843, 0.7058, 0.7217], ["O", 0.4971, 0.0577, 0.8078], ["Si", 0.2674, 0.2329, 0.4128], ["N", 0.6887, 0.6997, 0.1468], ["Al", 0.6874, 0.62, 0.8078], ["N", 0.7011, 0.4603, 0.7767], ["N", 0.327, 0.5658, 0.4019], ["O", 0.4441, 0.9262, 0.6282], ["Si", 0.9457, 0.505, 0.2874], ["O", 0.7077, 0.513, 0.5568], ["O", 0.8058, 0.7243, 0.8351], ["Si", 0.6538, 0.6405, 0.5582], ["O", 0.6128, 0.6439, 0.9282], ["O", 0.7929, 0.3129, 0.6106], ["O", 0.1081, 0.9685, 0.8719], ["O", 0.5381, 0.6314, 0.4871], ["O", 0.5707, 0.288, 0.3329], ["Si", 0.6996, 0.5666, 0.2063], ["N", 0.0531, 0.0416, 0.6113], ["O", 0.4735, 0.3095, 0.1101], ["Si", 0.6991, 0.2327, 0.3191], ["O", 0.8462, 0.7509, 0.2906], ["O", 0.1766, 0.8086, 0.7227], ["Si", 0.0555, 0.416, 0.9954], ["Si", 0.9426, 0.2604, 0.3348], ["O", 0.8344, 0.0974, 0.6259], ["O", 0.1423, 0.587, 0.7555], ["Si", 0.0528, 0.6088, 0.4813], ["O", 0.2608, 0.8208, 0.9352], ["N", 0.9267, 0.5767, 0.4132], ["Si", 0.425, 0.0508, 0.338], ["Si", 0.9239, 0.5799, 0.0981], ["O", 0.4479, 0.7237, 0.3001], ["O", 0.3757, 0.4909, 0.0565], ["O", 0.4979, 0.9211, 0.9729], ["Si", 0.4287, 0.0432, 0.6914], ["N", 0.8707, 0.8807, 0.6855], ["Si", 0.9121, 0.7676, 0.9285], ["O", 0.4617, 0.0858, 0.2146], ["Si", 0.2277, 0.5984, 0.303], ["O", 0.6364, 0.6789, 0.685], ["O", 0.2228, 0.3237, 0.6983], ["N", 0.8759, 0.1281, 0.0456], ["N", 0.8986, 0.7146, 0.0603], ["O", 0.8147, 0.3003, 0.3045], ["Si", 0.9242, 0.9967, 0.6463], ["N", 0.1771, 0.1638, 0.5011], ["Al", 0.5192, 0.2174, 0.2041], ["O", 0.5011, 0.149, 0.6223], ["O", 0.1374, 0.506, 0.5211], ["O", 0.294, 0.0727, 0.6834], ["Si", 0.3853, 0.7502, 0.1804], ["Al", 0.3536, 0.9162, 0.0088], ["Si", 0.2724, 0.482, 0.5049], ["Si", 0.1287, 0.3471, 0.226], ["O", 0.307, 0.4761, 0.835], ["Si", 0.8079, 0.1982, 0.5366], ["Si", 0.0455, 0.1808, 0.5573], ["O", 0.703, 0.5823, 0.3423], ["O", 0.2934, 0.0464, 0.9713], ["O", 0.1267, 0.6573, 0.3727], ["O", 0.6712, 0.1891, 0.1864], ["N", 0.4483, 0.9357, 0.4003], ["O", 0.6815, 0.06, 0.9711], ["O", 0.0974, 0.0917, 0.057], ["N", 0.796, 0.9219, 0.1429], ["O", 0.2484, 0.9384, 0.5173], ["N", 0.6953, 0.1726, 0.4499], ["O", 0.0284, 0.2556, 0.6712], ["N", 0.0843, 0.3913, 0.8574], ["O", 0.9402, 0.4908, 0.9957], ["O", 0.0336, 0.6861, 0.5939], ["Si", 0.4987, 0.4311, 0.0598], ["N", 0.8626, 0.9052, 0.9193], ["Si", 0.1536, 0.8414, 0.8577], ["Si", 0.8227, 0.9902, 0.0283], ["Si", 0.4264, 0.6704, 0.4235], ["O", 0.5403, 0.4147, 0.9306], ["O", 0.2096, 0.2534, 0.2862], ["Si", 0.7902, 0.8672, 0.7981], ["Si", 0.808, 0.6626, 0.3874], ["O", 0.9865, 0.1684, 0.2435], ["O", 0.4264, 0.315, 0.7525], ["O", 0.1443, 0.1778, 0.8542], ["O", 0.4647, 0.71, 0.0772], ["O", 0.2879, 0.3564, 0.4609], ["O", 0.7516, 0.717, 0.4984], ["N", 0.0671, 0.3122, 0.0959], ["O", 0.7286, 0.3153, 0.978], ["O", 0.2103, 0.466, 0.2196], ["Si", 0.9994, 0.1715, 0.1046], ["Si", 0.8033, 0.7861, 0.1615], ["O", 0.0267, 0.5689, 0.1922], ["N", 0.2723, 0.6563, 0.1818], ["Si", 0.3784, 0.89, 0.5107], ["N", 0.3971, 0.1712, 0.4114], ["Si", 0.6556, 0.3656, 0.8768], ["O", 0.3642, 0.7558, 0.5093], ["Si", 0.1664, 0.0727, 0.9398], ["Si", 0.3289, 0.403, 0.7244], ["Si", 0.199, 0.0435, 0.5838], ["Al", 0.7353, 0.1878, 0.0444], ["N", 0.0187, 0.381, 0.314], ["N", 0.1594, 0.5231, 0.0006], ["O", 0.6617, 0.9119, 0.8094], ["O", 0.3471, 0.4871, 0.6189], ["O", 0.3468, 0.8747, 0.1516], ["Si", 0.1162, 0.2822, 0.7733], ["Si", 0.2594, 0.5402, 0.0986], ["O", 0.5811, 0.3338, 0.5957], ["Si", 0.7038, 0.4103, 0.6415], ["Si", 0.5866, 0.6542, 0.0587], ["O", 0.6294, 0.2515, 0.7969]]}, "structure_after_r2scan": {"lattice_angstrom": [[11.798, -0.164, -0.293], [-0.164, 12.077, -0.093], [-0.293, -0.093, 11.796]], "sites_fractional": [["Al", 0.5409, 0.2284, 0.4674], ["Si", 0.5817, 0.9775, 0.8949], ["N", 0.5868, 0.52, 0.1234], ["Si", 0.5296, 0.261, 0.6988], ["N", 0.9346, 0.2121, 0.4665], ["N", 0.0341, 0.7554, 0.8564], ["N", 0.8338, 0.517, 0.1874], ["Si", 0.1729, 0.5036, 0.8591], ["Si", 0.0862, 0.7071, 0.727], ["O", 0.4978, 0.0507, 0.8094], ["Si", 0.2655, 0.2346, 0.4167], ["N", 0.6919, 0.6995, 0.1445], ["Al", 0.6875, 0.6166, 0.8109], ["N", 0.7028, 0.4586, 0.7815], ["N", 0.33, 0.5641, 0.4031], ["O", 0.4452, 0.9302, 0.6209], ["Si", 0.9469, 0.5056, 0.286], ["O", 0.7149, 0.5086, 0.5594], ["O", 0.8054, 0.7244, 0.8368], ["Si", 0.6637, 0.6344, 0.5588], ["O", 0.6075, 0.6428, 0.9245], ["O", 0.7938, 0.311, 0.6169], ["O", 0.1119, 0.9755, 0.8731], ["O", 0.5445, 0.6262, 0.4864], ["O", 0.5682, 0.288, 0.3216], ["Si", 0.7015, 0.5685, 0.2027], ["N", 0.0479, 0.034, 0.6009], ["O", 0.4734, 0.3048, 0.0948], ["Si", 0.6955, 0.232, 0.314], ["O", 0.8511, 0.7526, 0.2959], ["O", 0.1784, 0.811, 0.7288], ["Si", 0.0493, 0.4174, 0.9927], ["Si", 0.9414, 0.2638, 0.3338], ["O", 0.8341, 0.0973, 0.6206], ["O", 0.1376, 0.5885, 0.7613], ["Si", 0.0592, 0.6109, 0.4822], ["O", 0.2601, 0.8279, 0.9439], ["N", 0.931, 0.5768, 0.412], ["Si", 0.4137, 0.0562, 0.3334], ["Si", 0.9243, 0.5816, 0.0962], ["O", 0.4576, 0.7209, 0.3019], ["O", 0.3721, 0.4842, 0.0617], ["O", 0.4993, 0.9182, 0.9768], ["Si", 0.4282, 0.0425, 0.6887], ["N", 0.8593, 0.8843, 0.6844], ["Si", 0.9147, 0.7703, 0.9316], ["O", 0.447, 0.0895, 0.2096], ["Si", 0.2273, 0.6003, 0.3043], ["O", 0.643, 0.6733, 0.6845], ["O", 0.2178, 0.329, 0.6996], ["N", 0.8757, 0.1271, 0.0447], ["N", 0.9024, 0.7158, 0.063], ["O", 0.8119, 0.3, 0.2989], ["Si", 0.918, 0.9947, 0.6418], ["N", 0.1757, 0.1583, 0.4989], ["Al", 0.514, 0.2144, 0.1914], ["O", 0.4956, 0.1495, 0.6241], ["O", 0.1415, 0.5088, 0.5199], ["O", 0.2918, 0.0662, 0.682], ["Si", 0.3903, 0.7479, 0.1814], ["Al", 0.3579, 0.9204, 0.0178], ["Si", 0.2762, 0.4838, 0.5066], ["Si", 0.1254, 0.3506, 0.2279], ["O", 0.3046, 0.4766, 0.8406], ["Si", 0.8081, 0.2007, 0.5368], ["Si", 0.0451, 0.1735, 0.5552], ["O", 0.707, 0.5817, 0.3398], ["O", 0.2997, 0.0504, 0.9859], ["O", 0.1331, 0.6615, 0.3766], ["O", 0.6654, 0.1816, 0.1813], ["N", 0.4308, 0.9402, 0.3904], ["O", 0.6842, 0.053, 0.9705], ["O", 0.1012, 0.0995, 0.0603], ["N", 0.8054, 0.9207, 0.1453], ["O", 0.2405, 0.9301, 0.513], ["N", 0.6913, 0.1781, 0.4463], ["O", 0.029, 0.2393, 0.6748], ["N", 0.0782, 0.389, 0.8549], ["O", 0.9361, 0.4934, 0.9915], ["O", 0.0378, 0.6867, 0.5946], ["Si", 0.4956, 0.4286, 0.0547], ["N", 0.8644, 0.9043, 0.9218], ["Si", 0.153, 0.849, 0.8617], ["Si", 0.8246, 0.989, 0.0299], ["Si", 0.4322, 0.6692, 0.4239], ["O", 0.5383, 0.416, 0.926], ["O", 0.2061, 0.259, 0.2887], ["Si", 0.7865, 0.8645, 0.7985], ["Si", 0.8145, 0.6623, 0.3888], ["O", 0.9892, 0.1752, 0.2439], ["O", 0.4257, 0.3218, 0.7458], ["O", 0.1579, 0.1839, 0.8624], ["O", 0.4621, 0.7058, 0.0755], ["O", 0.2884, 0.3559, 0.4717], ["O", 0.7624, 0.7108, 0.5028], ["N", 0.0615, 0.3159, 0.0944], ["O", 0.7249, 0.3132, 0.9843], ["O", 0.2097, 0.4672, 0.2217], ["Si", 0.0013, 0.1753, 0.1039], ["Si", 0.8089, 0.7868, 0.1634], ["O", 0.0297, 0.5687, 0.1939], ["N", 0.2742, 0.655, 0.1841], ["Si", 0.3731, 0.8903, 0.5035], ["N", 0.3946, 0.1753, 0.4099], ["Si", 0.654, 0.3657, 0.8796], ["O", 0.3717, 0.7571, 0.5043], ["Si", 0.1731, 0.0786, 0.9468], ["Si", 0.3274, 0.4083, 0.727], ["Si", 0.1946, 0.0358, 0.5775], ["Al", 0.7348, 0.184, 0.0428], ["N", 0.018, 0.3844, 0.3146], ["N", 0.1566, 0.5223, 0.0013], ["O", 0.656, 0.901, 0.8119], ["O", 0.3487, 0.495, 0.6266], ["O", 0.3559, 0.8714, 0.157], ["Si", 0.1182, 0.2798, 0.777], ["Si", 0.26, 0.5379, 0.1022], ["O", 0.5799, 0.3334, 0.5918], ["Si", 0.7074, 0.4085, 0.6448], ["Si", 0.5836, 0.6532, 0.0556], ["O", 0.6255, 0.2531, 0.7972]]}, "run_times": ["r²SCAN and HSE06 on the channel's crystal in our DFT code (8 atoms): 8 s on 16 vCPUs (Intel Xeon).", "melt, quench and vibrations of the glass with PET-MAD, 6 runs (121 atoms): 1,968 to 2,342 s each on 4 vCPUs (AMD EPYC).", "r²SCAN relaxation of the glass in our DFT code, 6 runs (121 atoms): 79 to 375 s each on 16 vCPUs (AMD EPYC, Intel Xeon).", "levels of the glass in our DFT code, once with HSE06 and twice with dielectric-dependent PBE0, 6 runs (121 atoms): 205 to 461 s each on 16 vCPUs (AMD EPYC, Intel Xeon).", "melt and quench of the insulator on the channel with PET-MAD, 10 runs (289 atoms): 1,358 to 1,870 s each on 16 vCPUs (AMD EPYC).", "r²SCAN relaxation of the stack in our DFT code, 10 runs (385 atoms): 147 to 444 s each on 16 vCPUs (AMD EPYC, Intel Xeon)."]}